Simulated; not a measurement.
{"formula": "Ca3RhPd2", "space_group": "Cmmm", "property": "orbital make-up of the electronic states", "method": {"name": "r²SCAN, with Löwdin's projections of the states", "program": "our DFT code", "known_error": "In our tests on 61 crystals, our DFT code and VASP agreed within 0.05 eV on a centre and 1 point on a share nine times in ten, but another choice of orbitals often changes a share by 10 to 60% of itself, and typically moves a centre by 0.1 eV, or by 0.3 for an early metal's d and 0.7 for a metal's p."}, "notes": ["Our DFT code projects the states on free atoms' orbitals, made orthogonal by Löwdin's method, and our own script averages over energy, so counts and shares are approximate.", "A shell's centre is the mean energy of the middle 80% of its filled states, over all its element's atoms, and its marks are the means around their 10% and 90% points. Its count includes its share of the bonds, so a formally empty shell has one too.", "Energies are from the Fermi level, and states are counted down to −12 eV. A shell may have gaps between its marks, so its centre is a mean and needn't be a level. Weight in a distant band can pull a mark far out, and the centre too.", "Densities of states are of both spins, and are converged to about 5%, except beside narrow peaks and in dips. Those at the Fermi level are averaged over about 0.1 eV, so beside a steep edge they take in its tail.", "The empty d shell of Ca is projected on for the shares, and not for the counts.", "The d shell of Ca is wide enough to take in part of the neighbours' states, so its weight at the Fermi level can be too high."], "caution": "Some of these results are doubtful; see the notes after them.", "structure": {"cell": {"a": 4.919, "b": 14.724, "c": 6.879}, "sites": [["Ca", "4k", 0, 0, 0.2462], ["Ca", "8n", 0, 0.3315, 0.2445], ["Rh", "4i", 0, 0.1661, 0], ["Pd", "2b", 0.5, 0, 0], ["Pd", "2c", 0.5, 0, 0.5], ["Pd", "4j", 0, 0.1653, 0.5]], "relaxed_in": "r²SCAN", "starting_structure": "a calculated one from the Alexandria database"}, "values": {"filled_shells": {"Rh 4d": {"electrons_per_atom": 9.0, "centre_eV": -1.54, "lower_mark_eV": -2.5, "upper_mark_eV": -1.0}, "Pd 4d": {"electrons_per_atom": 9.7, "centre_eV": -2.7, "lower_mark_eV": -3.3, "upper_mark_eV": -1.9}}, "states_at_the_fermi_level_per_eV_per_atom": 0.37, "mean_states_per_eV_per_atom_in_ranges_from_the_fermi_level": {"−1.5 to 0 eV": 0.83, "−0.3 to 0 eV": 0.39, "0 to 0.3 eV": 0.33, "0 to 1.5 eV": 0.41}, "shares_at_the_fermi_level_percent": {"Ca 3d": 32, "Rh 4d": 15, "Pd 4d": 13, "the rest": 40}, "states_at_the_fermi_level_per_eV_per_atom_of_its_element": {"Ca 3d": 0.24, "Rh 4d": 0.33, "Pd 4d": 0.14}}, "ground_state": {"method": "r²SCAN", "program": "our DFT code", "energy_above_hull_meV_per_atom": 56, "magnetic_order": "none"}, "notes_on_the_results": {"notes": ["Within 1.5 eV of the Fermi level the density of states, per eV and atom and averaged over about 0.1 eV, is highest (2.25) at −1.25 eV. It stays above half of that from −1.93 to −1.07 eV, which reaches beyond those 1.5 eV. Within 1.5 eV of the Fermi level it is lowest (0.34) at +0.20 eV.", "The rest of the states lies in shells that aren't named, such as most elements' outer s, or in no orbital, as between the atoms. At the Fermi level it is so large that the named shells are a poor description. Most metals' empty p shells aren't projected on, so their neighbours' counts and shares take in part of that weight."]}, "run_times": {"this_property": ["Our DFT code, r²SCAN single point with density of states, 2 runs (12 atoms, 320 k-points, 1,960-point k-mesh for the density of states): 44 to 52 s each on 16 vCPUs (AMD EPYC).", "Of these, the runs added for the analysis of the shells (methods run: r²SCAN) used 12 vCPU-minutes.", "Of these, the runs added for the analysis of the Fermi level (methods run: r²SCAN) used 14 vCPU-minutes.", "A calculation may also rest on runs that weren't added for it."]}}